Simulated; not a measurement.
{"formula": "Sc5Mg2Pd2Ga", "space_group": "P4/mbm", "property": "electric field gradients and quadrupole couplings", "method": {"name": "r²SCAN", "program": "our DFT code", "known_error": "In our tests on 74 crystals, 83 quadrupole couplings of various elements lay typically 10% from the measured ones, and within 25% four times in five, though small ones can be far off."}, "notes": ["The gradients are for atoms at rest. Vzz is the tensor's principal value of largest size. A coupling is the size of eQVzz/h, for the isotope's tabulated quadrupole moment Q (Stone, IAEA, INDC(NDS)-0833, 2021). A site's number counts its element's sites in the structure's order.", "The gradient at Pd is what is left of large parts that cancel. In our repeats of gradients over 0.3 × 10²¹ V/m² that passed our other checks, our DFT code's and VASP's sizes differed by over a quarter at 3 of 36 sites of Pd and 12 of 55 of Pt."], "caution": "Some of these results are doubtful; see the notes after them.", "values": {"sites": {"Sc1": {"Vzz_1e21_V_per_m2": 3.34, "asymmetry": 0.67, "isotope": "45Sc", "quadrupole_coupling_size_MHz": 17.7, "highest_NQR_line_MHz": 3.62}, "Sc2": {"Vzz_1e21_V_per_m2": 2.96, "asymmetry": 0.98, "isotope": "45Sc", "quadrupole_coupling_size_MHz": 15.7, "highest_NQR_line_MHz": 3.03}, "Mg": {"Vzz_1e21_V_per_m2": -0.32, "asymmetry": 0.87, "isotope": "25Mg", "quadrupole_coupling_size_MHz": 1.56, "highest_NQR_line_MHz": 0.421}, "Pd": {"Vzz_1e21_V_per_m2": 8.85, "asymmetry": 0.1, "isotope": "105Pd", "quadrupole_coupling_size_MHz": 141, "highest_NQR_line_MHz": 42.3}, "Ga": {"Vzz_1e21_V_per_m2": 3.94, "asymmetry": 0.0, "Vzz_axis": "along c", "isotope": "69Ga", "quadrupole_coupling_size_MHz": 16.3, "highest_NQR_line_MHz": 8.14}}}, "structure": {"cell": {"a": 11.255, "c": 3.365}, "sites": [["Sc", "2c", 0, 0.5, 0.5], ["Sc", "8j", 0.0653, 0.1966, 0.5], ["Mg", "4g", 0.1752, 0.6752, 0], ["Pd", "4g", 0.3693, 0.8693, 0], ["Ga", "2a", 0, 0, 0]], "relaxed_in": "r²SCAN", "starting_structure": "a calculated one from the Alexandria database"}, "ground_state": {"method": "r²SCAN", "program": "our DFT code", "energy_above_hull_meV_per_atom": 43, "magnetic_order": "none"}, "notes_on_the_results": {"notes": ["By Löwdin's projections, Ga's p orbital along the axis of Vzz holds 0.84 electrons, and the two across it 1.07 each on average. These counts move charge from anions to cations, so they compare only between sites with like neighbours, and to about 0.03 electron. In our tests such counts followed large changes of a gradient, but not always those of about 10%.", "At Sc1, Sc2, Mg and Pd, a coarser mesh of k-points may change the gradient by up to a quarter, or by 0.04 × 10²¹ V/m² where it is small.", "Where the asymmetry is near 1, Vzz's sign and axis say little."]}, "run_times": {"this_property": ["Our DFT code, r²SCAN single point with electric field gradients, 2 runs (20 atoms): 20 s (256 k-points) and 43 s (416 k-points) on 16 vCPUs (Intel Xeon).", "Our DFT code, r²SCAN single point (20 atoms, 256 k-points): 29 s on 16 vCPUs (Intel Xeon).", "Together these used 25 vCPU-minutes."]}}